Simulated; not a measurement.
{"formula": "LaAuOSe", "space_group": "Cmme", "property": "electronic permittivity and Born charges", "method": {"name": "HSE06 perturbation theory, with the ions held, on the structure from r²SCAN", "program": "dft", "known_error": "In our tests of HSE06 on 19 crystals without moments, the electronic permittivity was typically 2% from the measured one, and at worst 35% too low."}, "notes": ["Those differ slightly, which adds to the error of any difference between the runs, and can by itself fail a check.", "The indices and the reflectance, at normal incidence, hold well below the gap and above the vibrations, and the polarisability is by Clausius and Mossotti's relation. A single permittivity is a mean over directions, and the single index and the reflectance follow from the mean electronic permittivity. The principal indices are listed lowest first, and the birefringence is their spread.", "Tensors have x along a and y in the plane of a and b, and a Born tensor is that of the atom at its site's listed position, with a row for each direction of the field.", "The structure's stability wasn't tested in HSE06.", "The values leave out spin–orbit coupling.", "The remaining notes are on the crystal's structure and ground state.", "In our tests on compounds of Rh, Ir, Pd, Pt or Au with oxygen or a halogen, the gap in r²SCAN was typically 30 to 50% narrower than HSE06's, which may itself be too wide."], "caution": "Some of these results are doubtful; see the notes after them.", "structure": {"cell": {"a": 5.89, "b": 5.915, "c": 9.538}, "sites": [["La", "4g", 0, 0.25, 0.3747], ["Au", "4e", 0.25, 0.25, 0], ["O", "4b", 0.25, 0, 0.5], ["Se", "4g", 0, 0.25, 0.7895]], "relaxed_in": "r²SCAN", "starting_structure": "a calculated one from the Open Quantum Materials Database"}, "values": {"electronic_permittivity": 7.18, "refractive_index": 2.68, "principal_refractive_indices": [2.515, 2.686, 2.826], "birefringence": 0.312, "reflectance_below_the_gap": 0.208, "electronic_polarisability_Å3_per_formula_unit": 13.3, "electronic_permittivity_tensor": [[7.99, 0, 0], [0, 7.21, 0], [0, 0, 6.32]], "born_charges_e": [{"site": "La", "mean": 4.65, "tensor": [[4.61, 0, 0], [0, 4.5, 0], [0, 0, 4.84]]}, {"site": "Au", "mean": 0.74, "tensor": [[0.85, 0, 1.0], [0, 0.76, 0], [0.5, 0, 0.6]]}, {"site": "O", "mean": -3.31, "tensor": [[-3.14, 0, 0], [0, -3.16, 0], [0, 0, -3.62]]}, {"site": "Se", "mean": -2.08, "tensor": [[-2.32, 0, 0], [0, -2.1, 0], [0, 0, -1.82]]}]}, "ground_state": {"method": "r²SCAN", "program": "dft", "energy_above_hull_meV_per_atom": 0, "magnetic_order": "none"}, "notes_on_the_results": {"notes": ["The field's k-mesh was a little too coarse. So HSE06's response is corrected by two thirds of the change that r²SCAN shows from that mesh to a converged one, since HSE06's electronic permittivity changed by about that share in our tests. Uncorrected, the mean electronic permittivity is 6.99.", "Where the gap without exact exchange is narrow or closed, as it is here, HSE06's electronic permittivity can be far off."]}, "run_times": {"this_property": ["HSE06 single point (8 atoms, 48 k-points): 17 s on 16 vCPUs (Intel Xeon).", "HSE06 DFPT permittivity and Born charges with their ground state (8 atoms, 48 k-points): 17 min on 16 vCPUs (Intel Xeon).", "r²SCAN DFPT permittivity and Born charges with their ground state (8 atoms, 48 k-points): 2.0 min on 4 vCPUs (AMD EPYC).", "r²SCAN DFPT permittivity and Born charges with their ground state (8 atoms, 128 k-points, 432-point k-mesh for the density and further k-points of its own for the field's response): 76 s on 16 vCPUs (AMD EPYC).", "Together these used 5.0 vCPU-hours."]}}